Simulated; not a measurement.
{"formula": "Ba6Rh2Pt", "space_group": "P-31m", "property": "Bader charges", "method": {"name": "r²SCAN, with Bader's analysis of the density", "program": "our DFT code", "known_error": "In our tests on over 100 crystals, our DFT code's and VASP's mean charges of an element differed by 0.01 e in the median, and by about 0.3 e at most, in perchlorates, where our DFT code's match a calculation with all the electrons."}, "notes": ["A Bader charge is not an oxidation state: in a salt it's usually smaller, and in an alloy it also counts how the atoms share the space.", "Our own script averages the atoms' charges, and gives any maximum of the density on a bond between two like atoms of a non-metal or metalloid to those atoms.", "Electrons between the atoms, as in an electride, count as an atom's unless the density has a maximum there.", "The values leave out spin–orbit coupling.", "The remaining notes are on the crystal's structure and ground state.", "r²SCAN can give a metal moments that are too large, or that the real one lacks, and can choose the wrong order."], "caution": "The crystal's structure or ground state is in some doubt; see the notes after the results.", "values": {"mean_charges_e": {"Ba": 0.92, "Rh": -1.81, "Pt": -1.77}, "mean_basin_volumes_Å3": {"Ba": 38.9, "Rh": 43.2, "Pt": 47.6}, "electrons_outside_the_atoms_per_formula_unit": 0.12}, "structure": {"cell": {"a": 7.649, "c": 7.313}, "sites": [["Ba", "6k", 0.3355, 0, 0.2359], ["Rh", "2c", "1/3", "2/3", 0], ["Pt", "1b", 0, 0, 0.5]], "relaxed_in": "r²SCAN", "starting_structure": "a calculated one from the Alexandria database"}, "ground_state": {"method": "r²SCAN", "program": "our DFT code", "energy_above_hull_meV_per_atom": 41, "magnetic_order": "ferromagnetic", "kind_of_order_is_decided_in_this_method": false}, "notes_on_the_results": {"notes": ["The density has maxima away from the nuclei, whose 0.12 electrons per formula unit belong to no atom.", "The remaining notes are on the crystal's structure and ground state.", "The magnetic order is undecided, since a rougher run with opposed spins, which are slight within the atomic spheres, ended near or below parallel spins and wasn't followed up."]}, "run_times": {"this_property": ["Our DFT code, r²SCAN single point with Bader charges (9 atoms, 7×7×7 k-mesh, spin-polarised): 43 s on 16 vCPUs (AMD EPYC)."]}}